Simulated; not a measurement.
{"formula": "YAgGe2", "space_group": "P2_1/m", "property": "orbital make-up of the electronic states", "method": {"name": "r²SCAN, with Löwdin's projections of the states", "program": "our DFT code", "known_error": "In our tests on 61 crystals, our DFT code and VASP agreed within 0.05 eV on a centre and 1 point on a share nine times in ten, but another choice of orbitals often changes a share by 10 to 60% of itself, and typically moves a centre by 0.1 eV, or by 0.3 for an early metal's d and 0.7 for a metal's p."}, "notes": ["Our DFT code projects the states on free atoms' orbitals, made orthogonal by Löwdin's method, and our own script averages over energy, so counts and shares are approximate.", "A shell's centre is the mean energy of the middle 80% of its filled states, over all its element's atoms, and its marks are the means around their 10% and 90% points. Its count includes its share of the bonds, so a formally empty shell has one too.", "Energies are from the Fermi level, and states are counted down to −12 eV, or −17 for Y 4d, Ge 4s and Ge 4p. A shell may have gaps between its marks, so its centre is a mean and needn't be a level. Weight in a distant band can pull a mark far out, and the centre too.", "Densities of states are of both spins, and are converged to about 5%, except beside narrow peaks and in dips. Those at the Fermi level are averaged over about 0.1 eV, so beside a steep edge they take in its tail.", "The rest of the states lies in shells that aren't named, such as most elements' outer s, or in no orbital, as between the atoms. Most metals' empty p shells aren't projected on, so their neighbours' counts and shares take in part of that weight.", "The d shell of Y is wide enough to take in part of the neighbours' states, so its weight in the filled states and at the Fermi level can be too high."], "values": {"filled_shells": {"Y 4d": {"electrons_per_atom": 2.1, "centre_eV": -2.88, "lower_mark_eV": -8.5, "upper_mark_eV": -0.6}, "Ag 4d": {"electrons_per_atom": 9.8, "centre_eV": -5.61, "lower_mark_eV": -6.5, "upper_mark_eV": -4.2}, "Ge 4s": {"electrons_per_atom": 1.4, "centre_eV": -9.37, "lower_mark_eV": -11.9, "upper_mark_eV": -3.7}, "Ge 4p": {"electrons_per_atom": 3.0, "centre_eV": -3.72, "lower_mark_eV": -7.9, "upper_mark_eV": -1.1}}, "states_at_the_fermi_level_per_eV_per_atom": 0.19, "mean_states_per_eV_per_atom_in_ranges_from_the_fermi_level": {"−1.5 to 0 eV": 0.3, "−0.3 to 0 eV": 0.25, "0 to 0.3 eV": 0.2, "0 to 1.5 eV": 0.41}, "shares_at_the_fermi_level_percent": {"Ge 4p": 46, "Y 4d": 34, "Ge 4s": 7, "Ag 4d": 5, "the rest": 7}, "states_at_the_fermi_level_per_eV_per_atom_of_its_element": {"Y 4d": 0.26, "Ag 4d": 0.041, "Ge 4s": 0.027, "Ge 4p": 0.18}}, "structure": {"cell": {"a": 4.253, "b": 4.271, "c": 9.195, "beta": 102.96}, "sites": [["Y", "2e", 0.0932, 0.25, 0.2052], ["Ag", "2e", 0.7279, 0.25, 0.4973], ["Ge", "2e", 0.3113, 0.25, 0.6762], ["Ge", "2e", 0.5693, 0.25, 0.9412]], "relaxed_in": "r²SCAN", "starting_structure": "a calculated one from the Alexandria database"}, "ground_state": {"method": "r²SCAN", "program": "our DFT code", "energy_above_hull_meV_per_atom": 94, "magnetic_order": "none"}, "notes_on_the_results": {"notes": ["Within 1.5 eV of the Fermi level the density of states, per eV and atom and averaged over about 0.1 eV, is highest (0.68) at +1.15 eV. Within 1.5 eV of the Fermi level it is lowest (0.18) at +0.05 eV."]}, "run_times": {"this_property": ["Our DFT code, r²SCAN single point with density of states (8 atoms, 288 k-points, 1,920-point k-mesh for the density of states): 40 s on 16 vCPUs (AMD EPYC)."]}}